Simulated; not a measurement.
{"formula": "VMoFe2", "space_group": "P4/mmm", "property": "electric field gradients and quadrupole couplings", "method": {"name": "r²SCAN", "program": "dft", "known_error": "In our tests on 74 crystals, none a known magnet or with a U, 83 quadrupole couplings lay typically 10% from the measured ones, but small ones can be far off, and in four salts with nearly degenerate d orbitals Fe's Mössbauer splittings were mostly 1.6 to 3 times too large."}, "notes": ["The gradients are for atoms at rest. Vzz is the tensor's principal value of largest size. A coupling is the size of eQVzz/h, for the isotope's tabulated quadrupole moment Q (Stone, IAEA, INDC(NDS)-0833, 2021).", "The gradients are those of the magnetic state, whose order, uneven filling of the orbitals or slight distortion can give a site a gradient or an asymmetry that the structure's symmetry forbids. Where it makes a site's atoms differ, the largest is given. An NQR line leaves out the hyperfine field of that order, which would split it.", "The remaining notes are on the crystal's structure and ground state.", "r²SCAN puts the magnetic metals Cr, Fe and Co too low in energy beside many of their compounds, so one that has been made can seem unstable, most of all where that element is among its competing phases.", "r²SCAN can give a metal moments that are too large, or that the real one lacks, and can choose the wrong order."], "caution": "Some of these results are doubtful; see the notes after them.", "structure": {"cell": {"a": 2.97, "c": 5.996}, "sites": [["V", "1a", 0, 0, 0], ["Mo", "1b", 0, 0, 0.5], ["Fe", "2h", 0.5, 0.5, 0.236]], "relaxed_in": "r²SCAN", "starting_structure": "a calculated one from the Alexandria database"}, "values": {"sites": {"V": {"Vzz_1e21_V_per_m2": -1.14, "asymmetry": 0.0, "Vzz_axis": "along c", "isotope": "51V", "quadrupole_coupling_size_MHz": 1.43, "highest_NQR_line_MHz": 0.307}, "Mo": {"Vzz_1e21_V_per_m2": 1.04, "asymmetry": 0.0, "isotope": "95Mo", "quadrupole_coupling_size_MHz": 0.555, "highest_NQR_line_MHz": 0.167}, "Fe": {"Vzz_1e21_V_per_m2": -0.93, "asymmetry": 0.0}}}, "ground_state": {"method": "r²SCAN", "program": "dft", "energy_above_hull_meV_per_atom": 186, "magnetic_order": "ferrimagnetic"}, "notes_on_the_results": {"notes": ["By Löwdin's projections, V's d orbitals hold 3.96 electrons, and dxy + dx²−y² − (dxz + dyz)/2 − dz² is −0.04, with z along the axis of Vzz. These counts move charge from anions to cations, so they compare only between sites with like neighbours, and to about 0.03 electron. A positive imbalance makes Vzz more positive, but uneven p orbitals, which aren't counted, often outweigh it.", "At Mo and Fe, a coarser mesh of k-points may change the gradient by up to a quarter, or by 0.04 × 10²¹ V/m² where it is small."]}, "run_times": {"this_property": ["r²SCAN single point with electric field gradients, 2 runs (4 atoms, spin-polarised): 74 s (7,200 k-points) and 83 s (18,772 k-points) on 16 vCPUs (Intel Xeon).", "r²SCAN single point (4 atoms, 3,872 k-points, spin-polarised): 2.7 min on 4 vCPUs (Intel Xeon).", "Together these used 53 vCPU-minutes."]}}